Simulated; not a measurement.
{"formula": "VPdPt", "space_group": "Imm2", "property": "magnetic ground state among collinear orders", "method": {"name": "r²SCAN", "program": "dft", "known_error": "On metals of V to Ni other than oxides and halides in our tests, it told rightly whether a magnet has a net moment or is an antiferromagnet in 82 of 96, made strong magnets' net moments 14% too large on average, and gave moments to 13 of 22 that have no magnetic order. Its competing phases and elements may have used any of our builds. Put on one zero, their energies agreed within 0.13 meV per atom in nine of ten, but about one magnetic run in fifty ended in another state."}, "notes": ["The moments are spins alone, and a site's is that within a sphere whose radius is about 0.4 of its atom's shortest bond.", "The values with spin–orbit coupling rest on a further run, with no atom moved and the spins started along c. All the others leave it out.", "Plain r²SCAN's moments in the antiferromagnetic metals that we tested were about right where the measured ones are large, but 1 to 2 μB too high where those are about 2 μB or less. Plain r²SCAN also gives moments, small or large, to many metals that have no magnetic order."], "caution": "Some of these results are doubtful; see the notes after them.", "structure": {"cell": {"a": 2.735, "b": 3.816, "c": 8.312}, "sites": [["V", "2a", 0, 0, 0], ["Pd", "2a", 0, 0, 0.334], ["Pt", "2a", 0, 0, 0.6594]], "relaxed_in": "r²SCAN", "starting_structure": "a calculated one from the Open Quantum Materials Database"}, "values": {"magnetic_order": "antiferromagnetic", "kind_of_order_is_decided_in_this_method": true, "net_moment_μB_per_formula_unit": 0.0, "site_moments_μB": {"V": [1.31, -1.31], "Pd": [0.07, -0.07], "Pt": [0.07, -0.07]}, "with_spin_orbit": {"sizes_of_spin_moments_μB": {"V": 1.3}}, "without_it_on_the_same_k_points": {"sizes_of_spin_moments_μB": {"V": 1.32}}, "list_of_orders": [{"order": "the ground state's order (spins opposed in all of the V–V pairs at 2.72 Å, all at 3.78 Å and half at 4.77 Å)", "energy_meV_per_magnetic_atom": -64}, {"order": "spins opposed in all of the V–V pairs at 2.72 Å, half at 3.78 Å and half at 4.77 Å", "energy_meV_per_magnetic_atom": -43}, {"order": "spins opposed in all of the V–V pairs at 2.72 Å, none at 3.78 Å and half at 4.77 Å (1.0 μB on V)", "energy_meV_per_magnetic_atom": -35}, {"order": "spins opposed in half of the V–V pairs at 2.72 Å, all at 3.78 Å and half at 4.77 Å (1.0 μB on V)", "energy_meV_per_magnetic_atom": -27}, {"order": "no moments", "energy_meV_per_magnetic_atom": 0}]}, "ground_state": {"method": "r²SCAN", "program": "dft", "energy_above_hull_meV_per_atom": 12}, "notes_on_the_results": {"notes": ["By their coarse meshes of k-points, the list's energies can be several meV off.", "The crystal lies 12 meV per atom above another structure of this formula, one from our own calculations in space group Cmcm.", "Spins are opposed in all of the V–V pairs at 2.73 Å and in all at 3.82 Å. The spins form alternating (110) layers, 2.2 Å apart. Only some starts reach its moments, and DFT often gives such a metal moments that the real one lacks, so this one's may not be real.", "This is the lowest state found from ten collinear starts. The list's distances and energies, per V, are from rougher runs with fewer k-points, on the structure relaxed from parallel spins. With the two compared states relaxed and with the full k-points, this state lies 73 meV per V below the state without moments. The list leaves out further states, from −10.5 up.", "In its magnetic order, a distortion strains the crystal by up to 0.2%, which is averaged out in the structure that is given."]}}